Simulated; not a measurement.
{"material": "a (001) superlattice of perovskite SrTiO₃ and LaAlO₃, with 3 and 1 planes of cations in turn, stress-free", "wanted": "its permittivity, soft modes and gap, as a capacitor's dielectric", "series": ["a (001) superlattice of perovskite SrTiO₃ and another oxide, with 3 and 1 planes of cations in turn, stress-free: that oxide changes", "a (001) superlattice of perovskite SrTiO₃ and LaAlO₃, stress-free: the number of planes of each changes", "a (hkl) superlattice of perovskite SrTiO₃ and LaAlO₃, with 3 and 1 planes of cations in turn, stress-free: the layers' plane changes"], "method": "Plane-wave PAW DFT in VASP 6.6.1 (a patched build, r10), at 0 K and without spin, in a neutral periodic cell, Sr₆La₂Ti₆Al₂O₂₄. It has a cutoff of 600 eV, mostly the GW potentials, a correction for Pulay stress, and 8 k-points, moved a quarter of a step off Γ. The learned potential PET-MAD searched for distortions from 34 shaken starts, and PBEsol relaxed its lowest minimum. Each functional relaxed the atoms and the lattice itself, and went on downhill wherever a vibration at Γ was unstable, alone or with a strain, whose stiffness was taken from the learned potential. So only distortions with this cell's period were tried. Force constants are by central differences: along all 117 directions in PBEsol, and along the soft and polar ones (25 in r²SCAN+rVV10 and 25 in the LDA) in the others, with PBEsol's between the rest. Optical permittivities and Born charges are by perturbation theory, which VASP doesn't have for meta-GGAs. So each permittivity that is labelled r²SCAN+rVV10 has that functional's structure and forces, but PBEsol's optical part and Born charges on that structure. For fields of 1 MV/cm, the atoms are relaxed at fixed strain under the field's forces on their zero-field Born charges, with the symmetry that the field leaves. Gaps are on a finer mesh through Γ. A hybrid's is for the r²SCAN+rVV10 structure, as PBEsol's gap there plus the hybrid's change from it on a coarse mesh. The dielectric-dependent hybrid is PBE0 with its share of exact exchange set to 1 over PBEsol's mean optical permittivity there.", "definitions": "Permittivities are relative and at fixed strain, for one domain with classical ions at 0 K, and have no part from moving walls, hopping defects or carriers. a, b and c are the conventional axes of the ideal perovskite structure, as this cell deforms them. Where it shears them, values along a, b and c are along the three perpendicular directions that lie nearest to them. A mean is a third of the trace. A numerical range is for every force constant being 0.1 eV/Å² stiffer or softer, and a permittivity is given as over a value where a direction that carries a dipole is too flat to resolve. The permittivity between two fields is the change in electric displacement over the change in field, each applied to the relaxed cell. An axis's soft mode is the lowest transverse vibration that gives at least a tenth of the ions' permittivity along it, or else the one that gives most. Where several give about a tenth, a slight change in the forces can change which that is. A negative frequency is an imaginary one. A polar distortion is one that allows a polarisation which the ions on their ideal sites wouldn't, and may be only a dopant's off-centring. Shifts are from the nearest ideal sites, less the anions' mean shift. Their polarisation has no part from the electrons, and includes that of the atoms that move around a dopant or vacancy, which isn't ferroelectricity. Space groups hold within 0.012 Å, and coordinations are Hoppe's effective ones. A cell's framework is the bonds of the cations on Ti's sites, up to 1.3 times each one's mean length. The cell counts as its phase while it keeps most of the ideal framework's bonds, gains few others, and keeps roughly its shape, so it may be tilted, distorted, or rebuilt around a dopant.", "known_errors": ["Against measurements, where the first method is judged by marks that were set beforehand. In these checks alone, a cell with any polar distortion counts as having a 1/ε of 0, since none of the measured crystals is ferroelectric.", "1/ε of titanates and KTaO₃ at room temperature, in r²SCAN+rVV10, PBEsol and the LDA: 5 values are off by a mean 46%, 61% and 32%, or with signs −43%, −61% and −12% (mark 20%). That misses. Scored again afterwards, with each polar cell's own permittivity: 5 values are off by a mean 36%, 42% and 32%, or with signs −33%, −41% and −12%.", "1/ε of rutile, titanates and BaZrO₃ under 50 K, in r²SCAN+rVV10, PBEsol and the LDA: 6 values are off by a mean 32%, 49% and 31%, or with signs −27%, −49% and −2.7% (mark 20%). That misses.", "1/ε between undoped oxides or their axes, in r²SCAN+rVV10, PBEsol and the LDA: 20 changes are off by 23%, 24% and 26% of their mean size (mark 50%); the sign is right in 20, 20 and 20 of 20 (mark 80%). That passes. Scored again afterwards, with each polar cell's own permittivity: 20 changes are off by 24%, 26% and 26% of their mean size; the sign is right in 20, 19 and 20 of 20.", "Whether a crystal, alloy or strained film is ferroelectric when cold, in r²SCAN+rVV10, PBEsol and the LDA: it's right in 17, 15 and 17 of 19 (mark 80%). That passes.", "SrTiO₃'s permittivity between ±1 MV/cm at room temperature, from a fit that is probably extrapolated, and which of two directions in rutile a field lowers more, in r²SCAN+rVV10, PBEsol and the LDA: 1 value is off by 39%, 54% and 17%, or with signs 39%, 54% and 17% (mark 30%); the sign is right in 1, 1 and 1 of 1 (mark 100%). That misses.", "Undoped oxides' soft modes at room temperature, in r²SCAN+rVV10, PBEsol and the LDA: 11 values are off by a mean 17%, 27% and 15%, or with signs −14%, −27% and −9% (mark 15%). That misses.", "Undoped oxides' lattice constants at room temperature, in r²SCAN+rVV10, PBEsol and the LDA: 12 values are off by a mean 0.2%, 0.3% and 1.2%, or with signs −0.2%, −0.3% and −1.2% (mark 0.5%). That passes.", "Undoped oxides' optical permittivity, which for the first method is PBEsol's on its structure, in r²SCAN+rVV10, PBEsol and the LDA: 7 values are off by a mean 15%, 16% and 15%, or with signs 15%, 16% and 15% (mark 10%). That misses.", "Undoped oxides' gaps, mostly optical ones, in HSE06, the dielectric-dependent hybrid, r²SCAN+rVV10, PBEsol and the LDA: 18 values are off by a mean 8%, 6%, 29%, 42% and 40%, or with signs −2.6%, 3.0%, −29%, −42% and −40% (mark 10%); 11 changes are off by 38%, 20%, 38%, 48% and 43% of their mean size (mark 50%); the sign is right in 10, 11, 10, 9 and 10 of 11 (mark 80%). That passes.", "No superlattice has a check against measurements.", "Undoped SrTiO₃ is slightly ferroelectric here in r²SCAN+rVV10 and PBEsol, but not in the LDA, so a change that undoes this can raise its permittivity. The real crystal isn't polar even when cold, because of its ions' quantum motion, which is left out here.", "A ferroelectric cell's permittivity is that of one frozen domain. So a dopant or strain that makes it more polar can lower it here, and yet raise it at room temperature, by bringing the Curie point nearer. No such permittivity has a check against measurements.", "A finer k-mesh moved a soft mode's force constant by up to 0.1 eV/Å² in rutile, anatase and SrTiO₃, which is about 3% of a permittivity of 100, and 30% of one of 1,000. Equivalent axes can differ by as much. Four cases were repeated whole on finer meshes, which moved their gaps by under 1%.", "In the first 63 repeats in Quantum ESPRESSO, with other potentials, PBEsol's 1/ε differed by a median 3%. Soft crystals differed more: KTaO₃'s permittivity was about 330 here and 2,500 there, and BaO's 109 and 75.", "The learned potential slightly favours polar forms. Of the first 135 cells that were searched again from another seed, two ended lower, by 1 and 4 meV per formula unit. "], "static_permittivity_normal_to_the_layers": {"r²SCAN+rVV10": 38.9, "PBEsol": 41.4, "LDA": 37.8}, "static_permittivity_along_a_b_c": {"r²SCAN+rVV10": [133, 133, 38.9], "PBEsol": [184, 184, 41.4], "LDA": [109, 109, 37.8]}, "mean_static_permittivity": {"r²SCAN+rVV10": 101, "PBEsol": 137, "LDA": 85.6}, "optical_permittivity_along_a_b_c": {"PBEsol on the r²SCAN+rVV10 structure": [5.83, 5.83, 5.54], "PBEsol": [5.82, 5.82, 5.56], "LDA": [5.83, 5.83, 5.58]}, "normal to the layers": {"static_permittivity's_numerical_range": {"r²SCAN+rVV10": [38.1, 39.9], "PBEsol": [40.5, 42.4], "LDA": [37.1, 38.6]}, "permittivity_between_fields_of_±1_MV_per_cm": {"r²SCAN+rVV10": 39.1, "PBEsol": 41.5, "LDA": 37.8}, "polarisation_gained_in_each_field_uC_per_cm2": {"r²SCAN+rVV10": [3.49, 3.25], "PBEsol": [3.69, 3.47], "LDA": [3.33, 3.19]}, "energy_stored_in_each_field_J_per_cm3": {"r²SCAN+rVV10": [1.76, 1.6], "PBEsol": [1.86, 1.71], "LDA": [1.68, 1.58]}}, "soft_mode_along_a_b_c_per_cm": {"r²SCAN+rVV10": [113, 113, 140], "PBEsol": [44, 44, 133], "LDA": [128, 128, 142]}, "its_share_of_the_ions'_permittivity": {"r²SCAN+rVV10": [0.13, 0.13, 0.14], "PBEsol": [0.11, 0.11, 0.12], "LDA": [0.19, 0.19, 0.23]}, "the_cell's_lowest_and_highest_optical_vibration_per_cm": {"PBEsol": [44, 828]}, "gap_eV": {"r²SCAN+rVV10": 2.29, "PBEsol": 1.96, "LDA": 1.94, "HSE06": 3.4, "dielectric-dependent hybrid": 3.45}, "dielectric-dependent_hybrid's_share_of_exact_exchange": 0.174, "space_group": {"r²SCAN+rVV10": "P4bm, whose arrangement is itself polar", "PBEsol": "P4bm, whose arrangement is itself polar", "LDA": "P4bm, whose arrangement is itself polar"}, "a_b_c_A": {"r²SCAN+rVV10": [3.859, 3.859, 3.891], "PBEsol": [3.85, 3.85, 3.891], "LDA": [3.815, 3.815, 3.858]}, "angles_deg": {"r²SCAN+rVV10": [90.0, 90.0, 90.0], "PBEsol": [90.0, 90.0, 90.0], "LDA": [90.0, 90.0, 90.0]}, "volume_per_formula_unit_A3": {"r²SCAN+rVV10": 57.95, "PBEsol": 57.67, "LDA": 56.14}, "mean_polar_shift_of_Ti_along_a_b_c_A": {"r²SCAN+rVV10": [0.0, 0.0, -0.073], "PBEsol": [0.0, 0.0, -0.07], "LDA": [0.0, 0.0, -0.065]}, "polarisation_of_the_ions'_shifts_by_formal_charges_uC_per_cm2": {"r²SCAN+rVV10": 6.4, "PBEsol": 6.3, "LDA": 5.6}, "mean_angle_at_the_anions_that_join_octahedra_deg": {"r²SCAN+rVV10": 172.1, "PBEsol": 170.9, "LDA": 170.5}, "what_explains_them_in_r²SCAN+rVV10": {"by_element": {"Sr": {"mean_bond_A": 2.723, "shortest_bond_A": 2.584, "coordination": 11.4, "largest_shift_A": 0.12, "mean_PBEsol_born_charge_along_a_b_c_e": [2.53, 2.53, 2.69]}, "La": {"mean_bond_A": 2.646, "shortest_bond_A": 2.536, "coordination": 10.8, "largest_shift_A": 0.16, "mean_PBEsol_born_charge_along_a_b_c_e": [4.34, 4.34, 4.16]}, "Ti": {"mean_bond_A": 1.942, "shortest_bond_A": 1.871, "coordination": 5.9, "largest_shift_A": 0.14, "mean_PBEsol_born_charge_along_a_b_c_e": [7.05, 7.05, 5.93]}, "Al": {"mean_bond_A": 1.919, "shortest_bond_A": 1.883, "coordination": 6.0, "largest_shift_A": 0.0, "mean_PBEsol_born_charge_along_a_b_c_e": [2.97, 2.97, 4.13]}, "O": {"largest_shift_A": 0.35, "mean_PBEsol_born_charge_along_a_b_c_e": [-3.0, -3.0, -2.85]}}, "framework's_bonds": {"ideal": 48, "lost": 0, "new": 0}, "valence_edge": {"over_the_mean_potential_at_the_oxygen_cores_eV": 122.22, "elements'_shares": {"O": 0.95}}, "conduction_edge": {"over_the_mean_potential_at_the_oxygen_cores_eV": 124.52, "elements'_shares": {"Ti": 0.95}}}, "changes": {"from": "perovskite SrTiO₃, stress-free", "1000 over the mean static permittivity": {"r²SCAN+rVV10": 8.4, "PBEsol": 4.2, "LDA": 10.2, "methods_agree_on_the_sign": "yes"}, "the gap, in eV": {"r²SCAN+rVV10": -0.09, "PBEsol": -0.16, "LDA": -0.04, "HSE06": -0.09, "dielectric-dependent hybrid": 0.03, "methods_agree_on_the_sign": "no"}}, "r²SCAN+rVV10_structure": {"cell_A": [[3.859, 3.859, 0.0], [3.859, -3.859, 0.0], [0.0, 0.0, -15.566]], "fractional_positions": {"Sr": "0.0000 0.0000 0.7544; 0.0000 0.0000 0.5025; 0.0000 0.0000 0.0066; 0.5000 0.5000 0.7544; 0.5000 0.5000 0.5025; 0.5000 0.5000 0.0066", "La": "0.0000 0.0000 0.2389; 0.5000 0.5000 0.2389", "Ti": "0.0000 0.5000 0.8829; 0.0000 0.5000 0.6292; 0.0000 0.5000 0.3738; 0.5000 0.0000 0.8829; 0.5000 0.0000 0.6292; 0.5000 0.0000 0.3738", "Al": "0.0000 0.5000 0.1241; 0.5000 0.0000 0.1241", "O": "0.0000 0.5000 0.7495; 0.0000 0.5000 0.4954; 0.0000 0.5000 0.2470; 0.0000 0.5000 0.0032; 0.2311 0.2311 0.8762; 0.5000 0.0000 0.7495; 0.2699 0.2699 0.6231; 0.5000 0.0000 0.4954; 0.2065 0.2065 0.3683; 0.5000 0.0000 0.2470; 0.2581 0.2581 0.1287; 0.5000 0.0000 0.0032; 0.2689 0.7311 0.8762; 0.2301 0.7699 0.6231; 0.2935 0.7065 0.3683; 0.2419 0.7581 0.1287; 0.7311 0.2689 0.8762; 0.7689 0.7689 0.8762; 0.7699 0.2301 0.6231; 0.7301 0.7301 0.6231; 0.7065 0.2935 0.3683; 0.7935 0.7935 0.3683; 0.7581 0.2419 0.1287; 0.7419 0.7419 0.1287"}}, "run_times": ["a search with the learned potential PET-MAD, 3 runs (20 to 40 atoms): 97 to 157 s each on 16 vCPUs (AMD EPYC, Intel Xeon).", "PBEsol relaxation in VASP, 2 runs (40 atoms): 188 to 438 s each on 32 vCPUs (AMD EPYC, Intel Xeon).", "PBEsol forces on displaced atoms in VASP, 3 runs (40 atoms): 1,065 to 1,580 s each on 32 vCPUs (AMD EPYC, Intel Xeon).", "r²SCAN+rVV10 relaxation in VASP (40 atoms): 994 s on 32 vCPUs (AMD EPYC).", "PBEsol permittivity and Born charges by perturbation theory in VASP, 2 runs (40 atoms): 2,171 to 2,356 s each on 32 vCPUs (AMD EPYC, Intel Xeon).", "r²SCAN+rVV10 forces on displaced atoms in VASP, 4 runs (40 atoms): 742 to 1,395 s each on 32 vCPUs (AMD EPYC, Intel Xeon).", "r²SCAN+rVV10 relaxation under constant forces in VASP, 2 runs (40 atoms): 1,213 to 1,377 s each on 32 vCPUs (AMD EPYC).", "r²SCAN+rVV10 levels on a fine mesh in VASP (40 atoms): 455 s on 32 vCPUs (AMD EPYC).", "PBEsol relaxation under constant forces in VASP, 2 runs (40 atoms): 212 to 433 s each on 32 vCPUs (AMD EPYC).", "PBEsol levels on a fine mesh in VASP, 2 runs (40 atoms): 335 to 411 s each on 32 vCPUs (AMD EPYC).", "LDA relaxation in VASP (40 atoms): 498 s on 32 vCPUs (AMD EPYC).", "LDA forces on displaced atoms in VASP, 2 runs (40 atoms): 220 to 1,067 s each on 32 vCPUs (AMD EPYC).", "LDA permittivity and Born charges by perturbation theory in VASP (40 atoms): 1,705 s on 32 vCPUs (AMD EPYC).", "LDA relaxation under constant forces in VASP, 2 runs (40 atoms): 346 to 416 s each on 32 vCPUs (AMD EPYC).", "LDA levels on a fine mesh in VASP (40 atoms): 378 s on 32 vCPUs (AMD EPYC).", "HSE06 single point in VASP, 3 runs (20 to 40 atoms): 255 to 2,248 s each on 32 vCPUs (AMD EPYC).", "dielectric-dependent hybrid single point in VASP (40 atoms): 1,448 s on 32 vCPUs (AMD EPYC).", "PBEsol relaxation in VASP, 6 runs (20 atoms): 97 to 380 s each on 16 vCPUs (AMD EPYC, Intel Xeon).", "PBEsol forces on displaced atoms in VASP, 4 runs (20 atoms): 868 to 1,289 s each on 16 vCPUs (AMD EPYC, Intel Xeon).", "r²SCAN+rVV10 relaxation in VASP, 3 runs (20 atoms): 293 to 1,237 s each on 16 vCPUs (AMD EPYC).", "PBEsol permittivity and Born charges by perturbation theory in VASP, 2 runs (20 atoms): 805 to 1,308 s each on 16 vCPUs (AMD EPYC).", "r²SCAN+rVV10 forces on displaced atoms in VASP, 5 runs (20 atoms): 537 to 840 s each on 16 vCPUs (AMD EPYC).", "LDA relaxation in VASP, 2 runs (20 atoms): 229 to 856 s each on 16 vCPUs (AMD EPYC).", "LDA forces on displaced atoms in VASP, 3 runs (20 atoms): 135 to 360 s each on 16 vCPUs (AMD EPYC).", "PBEsol levels on a fine mesh in VASP, 2 runs (20 atoms): 130 to 176 s each on 16 vCPUs (AMD EPYC)."]}